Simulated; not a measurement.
{"formula": "GeSi", "space_group": "F-43m", "property": "Seebeck coefficient against doping and temperature", "of": {"carriers": "holes"}, "method": {"name": "Boltzmann equation at a constant relaxation time, on r²SCAN's bands with spin–orbit coupling", "program": "The DFT code and BoltzTraP2 26.3.1", "known_error": "In our tests on 18 doped crystals with gaps under 1 eV in r²SCAN, it missed 76 measured coefficients by 24 μV/K in the median, and nine in ten by under 100."}, "notes": ["BoltzTraP2 interpolated the bands from 344 k-points that symmetry leaves distinct, and misses further points near the edges by about 1 meV.", "Each mass is that of one parabolic band with as many holes and the same conductivity or Seebeck coefficient. Those are of the holes alone, and count the undoped crystal's own among them.", "While one sign of carrier conducts, the coefficient depends on how the relaxation time changes with energy, and not on its length. The second set of values has scattering in proportion to the density of states, which in doped crystals missed measurements by more, nearly always falling short, and sometimes had the wrong sign.", "Doping only moves the Fermi level in the static crystal's bands, which is crude at 10²¹ per cm³. Phonon drag and polarons are left out, and whether the crystal can be so doped or so heated isn't calculated."], "caution": "Some of these results are doubtful; see the notes after them.", "structure": {"cell": {"a": 5.545}, "sites": [["Ge", "4a", 0, 0, 0], ["Si", "4c", 0.25, 0.25, 0.25]], "relaxed_in": "r²SCAN", "starting_structure": "a calculated one from the Materials Project"}, "values": {"net_doping_per_cm3": [1e+18, 1e+19, 1e+20, 1e+21], "seebeck_coefficient_microvolt_per_K": {"300 K": [427, 240, 104, 31], "600 K": [544, 354, 180, 61], "900 K": [197, 404, 234, 88]}, "seebeck_coefficient_with_scattering_by_density_of_states_microvolt_per_K": {"300 K": [344, 164, 55, 17], "600 K": [459, 269, 113, 33], "900 K": [294, 329, 162, 49]}, "conductivity_over_relaxation_time_1e18_per_ohm_m_s": {"300 K": [0.092, 0.91, 8.6, 81], "600 K": [0.088, 0.87, 8.5, 80], "900 K": [0.21, 0.87, 8.4, 79]}, "undoped_seebeck_coefficient_microvolt_per_K": {"600 K": -34, "900 K": -16}, "undoped_seebeck_coefficient_with_scattering_by_density_of_states_microvolt_per_K": {"600 K": 264, "900 K": 159}, "undoped_conductivity_over_relaxation_time_1e18_per_ohm_m_s": {"600 K": 0.0099, "900 K": 0.19}, "undoped_carriers_of_each_sign_per_cm3": {"600 K": 5.6e+16, "900 K": 1.1e+18}, "fermi_level_below_the_valence_band_top_eV": {"300 K": [-0.06, 0.01, 0.12, 0.41], "600 K": [-0.18, -0.06, 0.09, 0.4], "900 K": [-0.29, -0.15, 0.05, 0.39]}, "conductivity_mass_in_electron_masses": {"300 K": [0.31, 0.31, 0.33, 0.35], "600 K": [0.32, 0.32, 0.33, 0.35], "900 K": [0.33, 0.33, 0.34, 0.36]}, "seebeck_mass_in_electron_masses": {"300 K": [0.6, 0.63, 0.81, 1.0], "600 K": [0.77, 0.78, 0.87, 1.0], "900 K": [0.87, 0.88, 0.92, 1.0]}, "highest_power_factor_over_relaxation_time_1e10_W_per_m_K2_s": {"300 K": 9.8, "600 K": 33, "900 K": 64}, "doping_at_that_power_factor_per_cm3": {"300 K": 2e+20, "600 K": 4e+20, "900 K": 6e+20}, "seebeck_coefficient_at_that_power_factor_microvolt_per_K": {"300 K": 72, "600 K": 102, "900 K": 118}, "with_a_coefficient_of_at_least_100_microvolt_per_K": {"highest_power_factor_over_relaxation_time_1e10_W_per_m_K2_s": {"300 K": 9.4}, "doping_at_that_power_factor_per_cm3": {"300 K": 1e+20}, "seebeck_coefficient_at_that_power_factor_microvolt_per_K": {"300 K": 101}}, "gap_of_these_bands_eV": 0.72}, "ground_state": {"method": "r²SCAN", "program": "dft", "energy_above_hull_meV_per_atom": 13, "magnetic_order": "none"}, "notes_on_the_results": {"notes": ["The undoped crystal's own electrons and holes change the coefficient by 10 μV/K or more up to 10¹⁹ per cm³ at 900 K, and the second set's often at heavier doping and lower temperature too. Those values hang on the gap, and on giving electrons and holes the same relaxation time. r²SCAN usually makes a gap too narrow. HSE06 gives these bands a gap of 1.04 eV.", "The bands have a gap of 0.72 eV, against a gap of 0.78 eV without spin–orbit coupling.", "Within 0.3 eV of their top, the valence bands have maxima at Γ (one valley, shared by 2 bands) and at Γ (one valley, 0.18 eV lower).", "The undoped values hang on the gap, and the coefficient above all on the assumption that electrons and holes have the same relaxation time. At 600 and 900 K the two sets disagree even in its sign, so the bands alone don't settle it. At 600 K they hold only for a perfect crystal, since a real one's defects can outnumber so few carriers. At 300 K the gap is too wide for the sums to give them.", "The highest power factor is sought among the dopings of 10¹⁷ to 10²¹ per cm³ that give the coefficient the carriers' own sign, and leave the Fermi level within 0.5 eV of the gap. At 300 K its coefficient is under 100 μV/K in size, so the carriers' own conduction of heat would leave a poor thermoelectric.", "The remaining notes are on the crystal's structure and ground state.", "At its size, the gap in r²SCAN is typically 20 to 40% too narrow, by our tests, and can be under half the real one."]}, "run_times": {"this_property": ["r²SCAN+SOC single point with band energies, 4 runs (2 atoms, 432 k-points): from 6 s (bands at 45 k-points) to 9 s (bands at 157 k-points) on 4 vCPUs (AMD EPYC), summing to 30 s.", "BoltzTraP2, band interpolation and Boltzmann transport (2 atoms, 10 bands, 344 irreducible k-points): 47 s on 4 vCPUs (AMD EPYC).", "BoltzTraP2, band interpolation and search for valleys (2 atoms, 10 bands, 344 irreducible k-points): 60 s on 4 vCPUs (AMD EPYC).", "Together these used 9.1 vCPU-minutes."]}}